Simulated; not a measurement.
{"formula": "C10H16ClNO", "space_group": "P2_1", "property": "electric field gradients and quadrupole couplings", "method": {"name": "r²SCAN+rVV10", "program": "dft", "known_error": "In our tests on 74 crystals, 83 quadrupole couplings of various elements lay typically 10% from the measured ones, and within 25% four times in five, though small ones can be far off."}, "notes": ["The gradients are for atoms at rest. Vzz is the tensor's principal value of largest size. A coupling is the size of eQVzz/h, for the isotope's tabulated quadrupole moment Q (Stone, IAEA, INDC(NDS)-0833, 2021). A site's number counts its element's sites in the structure's order.", "Our tests had no ²H, and no ¹⁴N in a molecule. Where water or a CH₃, NH₃ or NH₄ group turns, a measured coupling is an average, and can be far smaller.", "The remaining notes are on the crystal's structure and ground state.", "In a crystal of molecules, the gap in r²SCAN+rVV10 was typically 35 to 45% narrower than by G₀W₀ in our tests."], "caution": "Some of these results are doubtful; see the notes after them.", "values": {"sites": {"C1": {"Vzz_1e21_V_per_m2": 1.11, "asymmetry": 0.22}, "C2": {"Vzz_1e21_V_per_m2": 3.08, "asymmetry": 0.11}, "C3": {"Vzz_1e21_V_per_m2": 4.01, "asymmetry": 0.08}, "C4": {"Vzz_1e21_V_per_m2": 3.01, "asymmetry": 0.07}, "C5": {"Vzz_1e21_V_per_m2": 2.75, "asymmetry": 0.15}, "C6": {"Vzz_1e21_V_per_m2": 3.55, "asymmetry": 0.14}, "C7": {"Vzz_1e21_V_per_m2": 3.07, "asymmetry": 0.14}, "C8": {"Vzz_1e21_V_per_m2": 2.61, "asymmetry": 0.46}, "C9": {"Vzz_1e21_V_per_m2": 2.83, "asymmetry": 0.14}, "C10": {"Vzz_1e21_V_per_m2": 3.2, "asymmetry": 0.29}, "H1": {"Vzz_1e21_V_per_m2": 2.81, "asymmetry": 0.03, "isotope": "2H", "quadrupole_coupling_size_MHz": 0.194, "highest_NQR_line_MHz": 0.147}, "H2": {"Vzz_1e21_V_per_m2": 2.81, "asymmetry": 0.03, "isotope": "2H", "quadrupole_coupling_size_MHz": 0.194, "highest_NQR_line_MHz": 0.147}, "H3": {"Vzz_1e21_V_per_m2": 2.7, "asymmetry": 0.03, "isotope": "2H", "quadrupole_coupling_size_MHz": 0.187, "highest_NQR_line_MHz": 0.141}, "H4": {"Vzz_1e21_V_per_m2": 2.74, "asymmetry": 0.09, "isotope": "2H", "quadrupole_coupling_size_MHz": 0.189, "highest_NQR_line_MHz": 0.146}, "H5": {"Vzz_1e21_V_per_m2": 2.85, "asymmetry": 0.06, "isotope": "2H", "quadrupole_coupling_size_MHz": 0.197, "highest_NQR_line_MHz": 0.151}, "H6": {"Vzz_1e21_V_per_m2": 2.89, "asymmetry": 0.05, "isotope": "2H", "quadrupole_coupling_size_MHz": 0.2, "highest_NQR_line_MHz": 0.152}, "H7": {"Vzz_1e21_V_per_m2": 2.93, "asymmetry": 0.05, "isotope": "2H", "quadrupole_coupling_size_MHz": 0.202, "highest_NQR_line_MHz": 0.154}, "H8": {"Vzz_1e21_V_per_m2": 2.68, "asymmetry": 0.1, "isotope": "2H", "quadrupole_coupling_size_MHz": 0.185, "highest_NQR_line_MHz": 0.143}, "H9": {"Vzz_1e21_V_per_m2": 2.66, "asymmetry": 0.06, "isotope": "2H", "quadrupole_coupling_size_MHz": 0.184, "highest_NQR_line_MHz": 0.14}, "H10": {"Vzz_1e21_V_per_m2": 2.79, "asymmetry": 0.07, "isotope": "2H", "quadrupole_coupling_size_MHz": 0.193, "highest_NQR_line_MHz": 0.148}, "H11": {"Vzz_1e21_V_per_m2": 2.51, "asymmetry": 0.02, "isotope": "2H", "quadrupole_coupling_size_MHz": 0.173, "highest_NQR_line_MHz": 0.131}, "H12": {"Vzz_1e21_V_per_m2": 2.89, "asymmetry": 0.05, "isotope": "2H", "quadrupole_coupling_size_MHz": 0.2, "highest_NQR_line_MHz": 0.152}, "H13": {"Vzz_1e21_V_per_m2": 2.82, "asymmetry": 0.07, "isotope": "2H", "quadrupole_coupling_size_MHz": 0.195, "highest_NQR_line_MHz": 0.15}, "H14": {"Vzz_1e21_V_per_m2": 2.46, "asymmetry": 0.05, "isotope": "2H", "quadrupole_coupling_size_MHz": 0.17, "highest_NQR_line_MHz": 0.13}, "H15": {"Vzz_1e21_V_per_m2": 3.53, "asymmetry": 0.14, "isotope": "2H", "quadrupole_coupling_size_MHz": 0.244, "highest_NQR_line_MHz": 0.191}, "H16": {"Vzz_1e21_V_per_m2": 2.46, "asymmetry": 0.04, "isotope": "2H", "quadrupole_coupling_size_MHz": 0.17, "highest_NQR_line_MHz": 0.129}, "O": {"Vzz_1e21_V_per_m2": -16.2, "asymmetry": 0.99, "isotope": "17O", "quadrupole_coupling_size_MHz": 10.0, "highest_NQR_line_MHz": 2.66}, "N": {"Vzz_1e21_V_per_m2": 2.28, "asymmetry": 0.94, "isotope": "14N", "quadrupole_coupling_size_MHz": 1.13, "highest_NQR_line_MHz": 1.11}, "Cl": {"Vzz_1e21_V_per_m2": -1.03, "asymmetry": 0.44, "Vzz_axis": "at 47° to the line to its nearest atom, an H", "isotope": "35Cl", "quadrupole_coupling_size_MHz": 2.03, "highest_NQR_line_MHz": 1.05}}}, "structure": {"cell": {"a": 7.135, "b": 6.122, "c": 12.126, "beta": 101.09}, "sites": [["C", "2a", 0.0438, 0, 0.3112], ["C", "2a", 0.1649, 0.3173, 0.9899], ["C", "2a", 0.2114, 0.6071, 0.456], ["C", "2a", 0.1972, 0.1623, 0.9119], ["C", "2a", 0.2235, 0.2769, 0.1043], ["C", "2a", 0.2277, 0.8812, 0.3041], ["C", "2a", 0.288, 0.9667, 0.9483], ["C", "2a", 0.3143, 0.0816, 0.1412], ["C", "2a", 0.3463, 0.9265, 0.0624], ["C", "2a", 0.3757, 0.0287, 0.2645], ["H", "2a", 0.015, 0.5742, 0.7698], ["H", "2a", 0.0715, 0.1299, 0.3736], ["H", "2a", 0.0633, 0.3895, 0.667], ["H", "2a", 0.0666, 0.6579, 0.4591], ["H", "2a", 0.0941, 0.4703, 0.9628], ["H", "2a", 0.1567, 0.193, 0.8225], ["H", "2a", 0.1983, 0.3971, 0.1655], ["H", "2a", 0.2102, 0.4711, 0.3982], ["H", "2a", 0.2011, 0.7409, 0.2474], ["H", "2a", 0.2859, 0.5598, 0.5395], ["H", "2a", 0.3288, 0.9143, 0.4774], ["H", "2a", 0.3155, 0.847, 0.8873], ["H", "2a", 0.4187, 0.7747, 0.0905], ["H", "2a", 0.4537, 0.7362, 0.4128], ["H", "2a", 0.5, 0.3076, 0.3236], ["H", "2a", 0.5102, 0.9362, 0.2749], ["O", "2a", 0.3966, 0.2119, 0.3369], ["N", "2a", 0.3171, 0.7913, 0.4172], ["Cl", "2a", 0.3058, 0.0734, 0.6306]], "relaxed_in": "r²SCAN+rVV10", "starting_structure": "a measured one from the Crystallography Open Database"}, "ground_state": {"method": "r²SCAN+rVV10", "program": "dft", "energy_above_hull_meV_per_atom": 128, "magnetic_order": "none"}, "notes_on_the_results": {"notes": ["By Löwdin's projections, Cl's p orbital along the axis of Vzz holds 1.91 electrons, and the two across it 1.88 each on average. These counts move charge from anions to cations, so they compare only between sites with like neighbours, and to about 0.03 electron. In our tests an imbalance of under 0.2 electron followed the gradient poorly.", "Where the asymmetry is near 1, Vzz's sign and axis say little."]}, "run_times": {"this_property": ["r²SCAN+rVV10 single point with electric field gradients (58 atoms, 90 k-points): 28 s on 16 vCPUs (Intel Xeon).", "r²SCAN+rVV10 single point (58 atoms, 90 k-points): 31 s on 16 vCPUs (AMD EPYC).", "Together these used 16 vCPU-minutes."]}}